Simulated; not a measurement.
{"formula": "K3Rh(C2O4)2Cl2·4H2O", "space_group": "C2/m", "property": "lattice thermal conductivity", "of": {"temperature_K": 600}, "method": {"name": "the phonons' Boltzmann equation with three-phonon, four-phonon and isotope scattering, and wave-like tunnelling between branches, on forces from r²SCAN", "program": "The DFT code, phono3py 4.13 and FourPhonon 1.3, with our own scripts for the force constants", "known_error": "In our tests near 300 K, some in PBEsol, crystals that were too anharmonic for this method or had imaginary modes came out at 0.3 to 4 times the measured value."}, "notes": ["The crystal is taken as perfectly ordered, and any mixing of its elements on one kind of site, as in a solid solution, would usually lower the conductivity, and greatly if their masses differ widely.", "An element's sites are numbered in the order in which the structure lists them.", "Wavevectors q are in the reciprocal axes of the conventional cell.", "The remaining notes are on the crystal's structure and ground state.", "In our tests on compounds of Rh, Ir, Pd, Pt or Au with oxygen or a halogen, the gap in r²SCAN was typically 30 to 50% narrower than HSE06's, which may itself be too wide."], "caution": "Some of these results are doubtful; see the notes after them.", "values": {"conductivity_W_per_m_K": null}, "structure": {"cell": {"a": 11.627, "b": 11.736, "c": 6.251, "beta": 116.91}, "sites": [["K", "2a", 0, 0, 0], ["K", "4h", 0, 0.2673, 0.5], ["Rh", "2b", 0, 0.5, 0], ["H", "8j", 0.131, 0.2454, 0.0864], ["H", "8j", 0.2127, 0.1586, 0.0316], ["C", "8j", 0.2307, 0.434, 0.392], ["O", "8j", 0.1281, 0.1934, 0.9629], ["O", "8j", 0.1234, 0.387, 0.2414], ["O", "8j", 0.1735, 0.1182, 0.4692], ["Cl", "4i", 0.364, 0, 0.1868]], "relaxed_in": "r²SCAN", "starting_structure": "a calculated one from the Materials Project"}, "ground_state": {"method": "r²SCAN", "program": "dft", "energy_above_hull_meV_per_atom": 53, "magnetic_order": "none"}, "notes_on_the_results": {"notes": ["The conductivity isn't settled, since at 600 K the calculated widths of its phonons are on average 89.3% of their frequencies, counting none as over 100%, and we trust this perturbation theory only up to 8%. Without four-phonon scattering, whose calculated rates are unsure once they are so high, the mean width would be 15.5%. The fitted force constants give no imaginary phonon.", "The mesh of phonons is too coarse for it. The solution itself came to 1.98 W/(m K), as a mean over directions. That and the figures below may be far off, and count as no values. In our tests, crystals that were too anharmonic mostly came out at 0.4 to 0.9 times their measured conductivities, but CuI at 4 times. The force constants were fitted to the forces in 70 randomly displaced supercells, with Born charges found by perturbation theory with r²SCAN.", "By direction, the solution came to 2.17 W/(m K) along a, 1.85 along b and 1.53 along c, and its principal values are 1.48, 1.85 and 2.61. The lowest lies 12° from c.", "The heat capacity is 2.53 MJ/(m³ K). In displacements as large as classical thermal motion's, the cubic forces are 23% of the harmonic ones. The strongest bonds set that figure, which says little of a loosely held atom. Over all the modes, most of which carry little heat, the phonons' widths are on average 89.3% of their frequencies, and would be 15.5% without four-phonon scattering. Four-phonon collisions make 86% of the scattering of those that carry the heat.", "Half of the heat is carried by phonons below 32 cm⁻¹, and nine tenths below 131, in a spectrum that reaches 3727 and whose widest gap runs from 1740 to 3599. Half is carried by free paths of over 0.32 nm, in modes that hold 0.19% of the heat capacity. Half is carried by phonons that are faster than 2.1 km/s, and half by those that live longer than 0.18 ps. These medians follow whichever modes still carry the heat, so more scattering can raise them.", "By frequency, in steps of 200 cm⁻¹ from zero, the shares of the heat are 92, 1, 0, 0, 0, 0 and 3%, with 3% above 1400. By branch, counted from the lowest at each wavevector, the first 6 carry 24, 38, 22, 0, 1 and 1%, and the other 84 together 14%.", "These are the 8 modes with the largest shares of the heat on this mesh of 126 wavevectors, each with its number of equivalent wavevectors, its frequency, speed and lifetime, and their joint share: branch 3 at q = (0, 0, 1/7), ×2, 34 cm⁻¹, 3.8 km/s, 0.39 ps, 15.1%; branch 2 at q = (0, 0, 1/7), ×2, 19 cm⁻¹, 2.2 km/s, 0.92 ps, 12.5%; branch 2 at q = (1/3, 1/3, −1/7), ×4, 29 cm⁻¹, 1.9 km/s, 0.44 ps, 8.8%; branch 1 at q = (0, 0, 1/7), ×2, 17 cm⁻¹, 2.0 km/s, 0.55 ps, 5.6%; branch 1 at q = (1/3, 0, −1/7), ×2, 21 cm⁻¹, 2.1 km/s, 0.24 ps, 3.3%; branch 2 at q = (1/3, 0, 0), ×2, 27 cm⁻¹, 2.4 km/s, 0.18 ps, 3.2%; branch 3 at q = (1/3, 0, −1/7), ×2, 34 cm⁻¹, 3.1 km/s, 0.11 ps, 3.2%; branch 2 at q = (1/3, 1/3, 0), ×4, 33 cm⁻¹, 2.1 km/s, 0.12 ps, 2.7%. The modes nearest Γ also stand for the longer waves that the mesh misses, so their shares, and those of the lowest frequencies, depend on the mesh. The four-phonon rates are sampled at random, so the lifetime and share of a mode that is scattered mostly that way can be far off.", "It would be 9% higher without four-phonon scattering, the same with one isotope of each element, and the same by relaxation times. Tunnelling between modes gives 99% of it, or 2.0 W/(m K), which is left out of the shares of the heat above. In grains of 100 nm, whose walls scatter every phonon, it is 1.98 W/(m K), or 100% as much. That includes 2.0 W/(m K) of tunnelling, which was calculated again with the walls' scattering added to the modes' widths. Of the heat in those grains, tunnelling aside, half is carried below 32 cm⁻¹ and nine tenths below 133, and the lowest three branches carry 84%. With tunnelling, the conductivity within such a grain is 2.17 W/(m K) along a, 1.85 along b and 1.53 along c. Tunnelling isn't calculated again for the mean values without four-phonon scattering and with one isotope of each element, but is held at 2.0 W/(m K).", "By the fitted force constants, the lowest optical mode at Γ is 52 cm⁻¹, with 78% of its kinetic energy on K (69% on K1) and 13% on O (11% on O1); and the lowest mode of the waves that double the cell, at q = (1/2, 1/2, 0), is 31 cm⁻¹, with 31% of its kinetic energy on O (16% on O2), 28% on Rh, 18% on Cl and 14% on K (14% on K2). Under 40 cm⁻¹ the fit can be off by tens of cm⁻¹, and can hide a weak instability. A mode can be low because its atoms are heavy, so these shares needn't show which atom is held most loosely.", "At 600 K its phonons are strongly damped. Heat then also shifts their frequencies, which is left out, and can change the value by a third or more. The widths and the four-phonon share may be too high, and the conductivity too low, since the crystal has stiff bonds, with phonons up to 3727 cm⁻¹, and where such bonds swing, as in a molecular ion, this method can overstate four-phonon scattering. Hydrogen's zero-point motion is large, and its effect on the force constants is left out. In our test, r²SCAN gave LiH 1.5 times its measured conductivity, and NaH 3 times a pressed pellet's.", "A separate calculation of its harmonic spectrum, by frozen waves, found no imaginary mode at its own wavevectors."]}, "run_times": {"this_property": ["Drawing of randomly displaced supercells: 4 s on 4 vCPUs (Intel Xeon).", "r²SCAN single point, 70 runs: from 5 s (90 atoms, 4 k-points) to 26 s (150 atoms, 2×2×2 k-mesh) on 16 vCPUs, summing to 14 min.", "r²SCAN single point, 4 runs: from 14 s (90 atoms, 2 k-points) to 15 s (120 atoms, 1 k-point) on 4 vCPUs (AMD EPYC), summing to 59 s.", "r²SCAN DFPT permittivity and Born charges with their ground state (30 atoms, 45 k-points, further k-points of its own for the field's response): 16 s on 16 vCPUs (AMD EPYC).", "phono3py and FourPhonon, phonon Boltzmann transport with three-phonon scattering and randomly sampled four-phonon processes, after a fit of force constants to given forces (30 atoms, 126 three-phonon q-points): 7.0 min on 16 vCPUs (Intel Xeon).", "Together these used 5.7 vCPU-hours."]}}